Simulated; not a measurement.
{"what": "Modifying a surface, as before an etch: O replaced by 2 F, on bare Cu₂O(111)", "coverage": "1 exchange in the cell, which is 0.8 per nm², or 1/4 for each (1×1) cell of the unreconstructed face", "series": "The coverage changes, through 1, 3, 6, 9 and 12 in the cell.", "method": "Plane-wave PAW DFT in our DFT code, with a smooth cutoff centred on 570 eV, a Γ-centred 2×2 mesh, a dipole correction, and Gaussian smearing of 0.02 eV, extrapolated to zero. Slabs and gases were relaxed in r²SCAN+rVV10. RPBE, rev-vdW-DF2 and HSE06 are single points on the r²SCAN+rVV10 structures and lattice, and of those only rev-vdW-DF2 has dispersion. The cell keeps the untreated lattice, so a modified layer can be strained. Energies have no zero-point, thermal or spin–orbit terms, and none is a barrier. Each slab's energy had a search for lower electronic states, spin-polarised ones included (a lighter one in HSE06). Each gas is the lowest of a few shapes, in each functional's own lowest spin, which needn't be the measured ground state.", "starting_surface": "Cu₆₄O₃₂, over 124.0 Å². The slab was cut from the bulk crystal, with 4 trilayers, of which the lowest 2 are held. Its back is bare and relaxed. This is the stoichiometric face, whose singly bonded Cu have sunk sideways, 1.6 Å from their sites, and move easily. A face without them may be more stable, and wasn't tried.", "search": "Basin hopping with short anneals, on the learned potentials PET-MAD-XS and PET-MAD-S (1.6), which have no spin, tried 4,228 structures, with the added atoms on the surface, in its bonds and beneath it. The lowest structures with other added elements were also tried here, first on a learned potential. The structure shown was missed by this coverage's own search, and made from the lowest with another element in the added one's place. The surface's own atoms could move, but none was added or lost beyond the exchange, which fixes only the net composition. A structure didn't count if a molecule had come off, if two like added atoms had bonded, if one lay among the held atoms, or if it stood over 6 Å above the starting top. DFT calculated 17 of them and relaxed 14, with PET-MAD-S choosing the optimiser's steps. DFT ranked them without spin, apart from the few that had a search for lower states, and then tried 8 of the others again with spin. The lowest in this cell needn't be the real surface's form, nor one that it can reach.", "known_errors": "This surface's values haven't been checked against measurements. On elemental metals, r²SCAN+rVV10 overbound 14 measured adatoms by a mean 12% of their bonds (0.41 eV), and RPBE erred by 5%. Against nine measured enthalpies of reactions among main-group gases, the bare electronic energies were off by a mean 2% (0.16 eV) in r²SCAN+rVV10, 8% in RPBE, 5% in rev-vdW-DF2 and 2% in HSE06. Against four of tungsten's fluorides, which also lack spin–orbit coupling, r²SCAN+rVV10 overbound by a mean 7% (0.9 eV). Removal energies haven't been checked against measurements, and aren't etch rates. They can jump by several eV between coverages, with how well the hole heals. Of about 1,600 whose remaining atoms another calculation also reached, a fifth were over 10% lower with the rest in its lowest known form. RPBE's removal energies can be far below the others'. In one test each on Si, TiN and HfO₂, relaxing the slabs in RPBE at its own volume raised them by 1, 5 and 19% (up to 0.65 eV), which closed under a fifth of that difference. A second search, twice as hard and from another seed, ended over 0.05 eV a cell above or below the first in 3 of 78 plain overlayers, and in 33 of 76 rebuilt layers. Those 33 differed by a median 3% of the mean reaction energy (0.04 eV), and four by over 10%. On the same structures and one k-point, VASP differed from our DFT code by a mean 0.7% in both 173 reaction energies (0.01 eV) and 100 removal energies (0.03 eV). Lower structures can still have been missed. A rebuilt layer's shift of levels depends on the structure that its search ended in, which all the methods share. In 76 such layers a second search moved it by a mean 22% (0.24 eV) in r²SCAN+rVV10, and by up to 2 eV, with a change of sign. It moved 78 plain overlayers' shifts by a mean 4%, and seven of those by 0.05 to 0.5 eV. ", "doubts": ["Some of these results are doubtful; see the notes after them."], "lowest_structure_in_r²SCAN+rVV10": "Back bonds broken in the cell, besides those of the atoms that were exchanged: 13. Added atoms that lie beneath a neighbour: 0. Atoms other than H, N, O, S and halogens that lie over 1.2 Å from the starting places that they best match: 6 Cu (up to 3.8 Å; 1 lifted by over 1.5 Å, and at most 2.0). New bonds among the surface's own atoms: 18 Cu–Cu and 3 Cu–O.", "reaction_energies_eV (negative is downhill)": [{"reaction": "O(surface) + 2 HF(g) → 2 F(surface) + H₂O(g)", "mean_from_the_starting_surface": {"r²SCAN+rVV10": -1.26, "RPBE": -1.16, "rev-vdW-DF2": -1.08, "HSE06": -0.44}, "methods_on_its_sign": "they agree"}, {"reaction": "O(surface) + F₂(g) → 2 F(surface) + 1/2 O₂(g)", "mean_from_the_starting_surface": {"r²SCAN+rVV10": -4.4, "RPBE": -4.2, "rev-vdW-DF2": -4.08, "HSE06": -3.64}, "methods_on_its_sign": "they agree"}], "taking_off_an_atom": {"about": "The energy to take one atom of the surface into the gas, alone or with ligands from within 5 Å. PET-MAD-S ranked up to 12 unlike atoms that have enough within that reach, mostly with only their own and the nearest others, and DFT relaxed what the easiest of those left behind. That had no further search, so each value is an upper bound on its reaction's energy in this cell. A lone atom was taken from a modified site. Bonds and moves are net changes, since a like atom can drop into the hole. Only these products were tried.", "from_this_surface": [{"leaves_as": "CuF(g)", "its_unpaired_electrons_in_r²SCAN+rVV10": 0, "energy_eV": {"r²SCAN+rVV10": 3.7, "RPBE": 2.13, "rev-vdW-DF2": 3.0, "HSE06": 2.93}, "methods_on_the_sign": "they agree", "bonds_cut": {"Cu–O": 1, "Cu–Cu": 4, "Cu–F": 1}, "its_ligands": "It had 1 of its 1 ligand already.", "atoms_tried": 12, "largest_move_of_the_rest_Å": 0.8, "doubts": ["Some of these results are doubtful; see the notes after them."], "with_the_rest_in_its_lowest_known_form": {"about": "Another calculation reached a lower structure of the remaining atoms, by taking CuF off the surface with O replaced by 2 F (1 in the cell), in another structure of that surface. Getting there from this one may take several hops, which weren't calculated.", "energy_eV": {"r²SCAN+rVV10": 3.46, "RPBE": 2.12, "rev-vdW-DF2": 2.9, "HSE06": 2.9}, "doubts": ["Some of these results are doubtful; see the notes after them."], "notes_on_the_results": {"doubts": ["It has little or no gap in r²SCAN+rVV10, and the mesh was chosen for a slab with one.", "In r²SCAN+rVV10 the program warned of: unconfirmed state.", "In RPBE the program warned of: unconfirmed state.", "In rev-vdW-DF2 the program warned of: unconfirmed state."]}}, "notes_on_the_results": {"doubts": ["It has little or no gap in r²SCAN+rVV10, and the mesh was chosen for a slab with one.", "In r²SCAN+rVV10 the program warned of: unconfirmed state.", "In RPBE the program warned of: unconfirmed state.", "In rev-vdW-DF2 the program warned of: unconfirmed state."]}}]}, "the_modified_layer": {"about": "All in r²SCAN+rVV10, as means over each group. For the surface's own atoms, two numbers are the values before and after the modification. Bonds are judged by distance. A back bond joins two of the starting surface's atoms, other than H and terminal groups, and counts as broken once it's 25% longer or another atom has gone into it. ICOHP (more negative for a stronger covalent bond, and not a bond energy) and the bond order ICOBI come from our DFT code's own, still provisional projection, and compare only between bonds of the same elements. Bader's charges are left out where their basins are in doubt. Löwdin's depend on the projection, and show only trends.", "added_atoms": [{"atoms": "2 F, bonded to 2 Cu", "height_over_those_Å": 1.0, "Bader_charge_e": -0.7, "Löwdin_charge_e": -0.63, "F–Cu": {"length_Å": 1.892, "ICOHP_eV": -2.02, "ICOBI": 0.24}}], "lowest_and_highest_added_atom_over_the_starting_top_Å": [1.08, 1.11], "mean_distance_to_the_nearest_like_added_atom_Å": {"F": 3.71}, "the_surface's_atoms": [{"atoms": "2 Cu, bonded to 1 F of the added atoms", "rise_Å": 0.26, "Bader_charge_e": [0.49, 0.66], "change_of_Löwdin_charge_e": 0.1, "size_of_the_Hirshfeld_moment_μB": [0, 0.09], "back_bonds_an_atom": {"before": 4.5, "kept": 2.0, "broken": 2.5, "new": {"Cu": 2.5, "O": 0.5}}, "kept_back_bonds": {"to": "Cu, O", "length_Å": [2.463, 2.529], "ICOHP_eV": [-1.11, -1.01], "ICOBI": [0.177, 0.142]}}, {"atoms": "1 lifted Cu, bonded to 2 F of the added atoms", "rise_Å": 2.04, "Bader_charge_e": [0.32, 0.71], "change_of_Löwdin_charge_e": 0.3, "size_of_the_Hirshfeld_moment_μB": [0, 0.25], "back_bonds_an_atom": {"before": 5.0, "kept": 1.0, "broken": 4.0, "new": {"Cu": 2.0}}, "kept_back_bonds": {"to": "Cu", "length_Å": [2.506, 2.674], "ICOHP_eV": [-1.03, -0.62], "ICOBI": [0.198, 0.144]}}], "broken_back_bonds_in_the_cell": 13, "the_cell's_net_and_summed_absolute_moments_μB": {"after": [2.0, 2.0]}}, "levels_eV": {"about": "The edges are the highest filled and lowest empty levels on the mesh, from the vacuum over the top face. The whole slab's are often states of its untreated back, so the upper half's take only levels with a third or more of their weight above about the starting slab's middle, and can jump by 1 eV or more as a level crosses that share. They are a thin slab's, which may be surface states, and aren't the bulk's ionisation energy or electron affinity.", "edges": {"r²SCAN+rVV10": {"before": {"whole_slab": [-5.18, -4.31], "upper_half": [-5.18, -4.31]}, "after": "little or no gap, with the Fermi level at -5.30"}, "HSE06": {"before": {"whole_slab": [-5.82, -3.77], "upper_half": [-5.82, -3.77]}, "after": {"whole_slab": [-5.91, -5.28], "upper_half": [-5.91, -5.28]}}}, "rise_of_the_vacuum_level_over_the_held_atoms'_potential": {"r²SCAN+rVV10": 0.24, "RPBE": 0.3, "rev-vdW-DF2": 0.3, "HSE06": 0.27}}, "other_structures": {"others_that_r²SCAN+rVV10_relaxed_to_within_0.01_to_0.2_eV_a_cell": 5, "some_with_other_sites_or_bonds (which needn't be the next lowest)": [{"r²SCAN+rVV10_energy_above_this_one_eV_a_cell": 0.02, "added_atoms": "2 F bonded to 2 Cu. Broken bonds of the surface's own: 9. New ones: 16."}, {"r²SCAN+rVV10_energy_above_this_one_eV_a_cell": 0.06, "added_atoms": "2 F bonded to 2 Cu. Broken bonds of the surface's own: 5. New ones: 9."}, {"r²SCAN+rVV10_energy_above_this_one_eV_a_cell": 0.15, "added_atoms": "2 F bonded to 2 Cu. Broken bonds of the surface's own: 5. New ones: 12."}]}, "structure": {"about": "Relaxed in r²SCAN+rVV10, in Cartesian Å, and without its 48 deepest atoms.", "cell": [[11.965, 0.0, 0.0], [-5.982, 10.362, 0.0], [0.0, 0.0, 28.0]], "added": ["F 3.77 5.13 11.69", "F 7.47 5.16 11.66"], "others": ["Cu 5.62 4.73 11.42", "O 2.59 9.13 10.48", "O -0.37 3.56 10.34", "O -3.19 9.00 10.20", "Cu 3.17 5.42 9.94", "Cu 8.09 5.44 9.91", "Cu 8.46 0.46 9.90", "Cu 10.03 2.87 9.83", "Cu 4.09 8.39 9.81", "Cu 1.29 8.12 9.77", "Cu -0.29 5.26 9.75", "Cu 1.20 2.89 9.75", "Cu -4.72 8.20 9.70", "Cu -1.76 8.05 9.68", "Cu 2.85 0.34 9.63", "Cu 6.77 3.33 9.52", "O 2.88 2.18 9.52", "O 8.33 2.25 9.51", "O -0.21 7.08 9.51", "Cu 10.79 0.53 9.50", "Cu 4.43 3.29 9.50", "O 5.61 7.39 9.48", "Cu 5.62 5.45 9.20", "O 5.76 0.47 8.23", "O 2.68 5.62 8.17", "O 8.68 5.54 8.15", "O -0.16 0.33 7.92", "Cu 2.82 2.13 7.67", "Cu 8.59 2.14 7.67", "Cu -0.19 7.17 7.67", "Cu 5.71 7.43 7.65", "Cu -1.66 9.94 7.54", "Cu 2.66 7.36 7.50", "Cu 5.69 2.15 7.50", "Cu 1.20 4.69 7.49", "Cu 1.21 9.96 7.49", "Cu -3.16 7.28 7.49", "Cu -1.77 4.68 7.49", "Cu -4.59 9.85 7.43", "Cu 4.12 4.73 7.37", "Cu 7.19 4.70 7.36", "Cu -0.18 2.10 7.36", "Cu 4.26 9.84 7.28", "O -3.09 9.00 6.76", "O -0.28 3.84 6.74", "O 2.66 9.06 6.73", "O 5.65 3.85 6.69"]}, "notes_on_the_results": {"doubts": ["It has little or no gap in r²SCAN+rVV10, and the mesh was chosen for a slab with one."]}, "run_times": ["r²SCAN+rVV10 relaxation of the starting surface in our DFT code, with other functionals' single points (96 atoms): 4,288 s on 16 vCPUs (Intel Xeon).", "r²SCAN+rVV10 relaxations of a gas in our DFT code, with other functionals' single points, 5 runs (2 to 3 atoms): 143 to 1,851 s each on 8 vCPUs (AMD EPYC, Intel Xeon).", "relaxations with the treatment undone, on the learned potential PET-MAD-S (1.6): 88 s on 16 vCPUs (Intel Xeon 6975P-C).", "HSE06 single points in our DFT code, from r²SCAN+rVV10's states (96 atoms): 1,711 s on 32 vCPUs (AMD EPYC).", "basin hopping on the learned potentials PET-MAD-XS and PET-MAD-S (1.6), 2 runs (97 atoms): 997 to 1,138 s each on 16 vCPUs (Intel Xeon).", "r²SCAN+rVV10 relaxations of a coverage's candidates in our DFT code, with other functionals' single points, 3 runs (97 atoms): 5,525 to 33,374 s each on 16 vCPUs (Intel Xeon, Intel Xeon 6975P-C).", "relaxations with a learned potential, and not DFT (97 atoms): 3 s on one shared H100.", "r²SCAN+rVV10 relaxations of the surfaces that products leave behind, in our DFT code, with other functionals' single points (95 atoms): 15,730 s on 16 vCPUs (Intel Xeon 6975P-C).", "HSE06 single points in our DFT code, from r²SCAN+rVV10's states (95 atoms): 143 s on one H100."]}